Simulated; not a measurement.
{"fragment": "CH2", "formula": "CH2", "face": "Mo(321)", "about": "Part of a network of reactions for the thermal atomic layer deposition of Mo on itself. The slab was cut from the crystal at rev-vdW-DF2's lattice (a = 3.149 Å), and is 8.2 Å thick, with its lowest 45% of atoms held. It has narrow (110) terraces, between close-packed steps. In rev-vdW-DF2's tests of this slab with Cl, CO and an adatom, a finer k-mesh than the energies' moved an energy of adsorption by up to 0.02 eV (0.9%), a wider cell (where the site was the same) by 0.010 eV (0.5%), and more held layers by 0.007 eV (0.4%), where the percentages are of those energies' mean size.", "method": "Plane-wave PAW DFT. rev-vdW-DF2 made the structures and vibrations, from starts that learned potentials proposed, and r²SCAN+rVV10, optB88-vdW and RPBE are single points on those structures. optB88-vdW is close kin to rev-vdW-DF2, so their agreement shows little, and RPBE has no dispersion, so it binds large fragments too weakly. A star marks what is adsorbed. Each fragment is alone in its cell on a clean face, where a film that grows is crowded and rough. Energies are electronic, with no zero-point energy unless they say so. The slab is Mo66, with its lowest 30 atoms held, in a cell of 1.11 nm² by 22.5 Å, with a dipole correction. Its k-mesh is 2×2 shifted for structures and 3×3 for energies, which are extrapolated from a Gaussian smearing of 0.2 eV. Each energy had a search for lower electronic states. rev-vdW-DF2's also tested for a magnet, and the other methods have spin only where it found one. Free molecules and solids were relaxed in rev-vdW-DF2 too, in cells and meshes of their own, and each method has one cutoff for them and the slab. Atoms count as bonded within 1.22 times the sum of their covalent radii plus 0.1 Å, and hollows of different stacking aren't told apart. Wavenumbers are with the slab held still, so by the reduced mass the stretch of a bond to one of its atoms is too low, by up to about half where that atom is much the lighter.", "search": "The learned potential PET-MAD relaxed 32 starts, which were made by docking it at random sites. It then tried 16 changes to the lowest. Another learned potential relaxed 96 more starts. DFT relaxed 5 of the proposed structures.", "known_errors": ["Against 9 binding energies of H, O and small molecules on Ru, Rh and Ir, derived from measurements, the mean absolute error was 0.33 eV (29% of the mean size) in rev-vdW-DF2, 0.49 (43%) in r²SCAN+rVV10, 0.33 (29%) in optB88-vdW and 0.29 (25%) in RPBE. In rev-vdW-DF2, all of them were too strong. RPBE's error is mostly that of NH₃ and two alkanes, which it binds too weakly or not at all. In rev-vdW-DF2, 7 differences between them of over 0.2 eV (0.61 on average) were 25% off, and 100% had the right sign. So rev-vdW-DF2 missed our pass mark (0.2 eV and 25%, with differences under 50% off and 85% right in sign). Trends between faces are barely tested. No measured case had a halogen, a precursor or a large ligand, or was on Mo or a compound.", "A random 75 early fragments were searched again, about three times as hard and from another seed. In rev-vdW-DF2 that found a state over 0.1 eV lower (3% of a mean formation energy) in 6 of them, by at most 0.8 eV. The larger ones among them had had about 50 to 65 starts on PET-MAD, where later ones have 112."], "formation_energy_eV": {"reaction": "CH4(g) → CH2* + H2(g)", "rev-vdW-DF2": 0.33, "r²SCAN+rVV10": 0.26, "optB88-vdW": 0.38, "RPBE": 0.76, "range": "0.50 eV, 116% of their mean size (0.12 eV without RPBE)", "signs": "agree"}, "in_rev-vdW-DF2": {"bonded": "C to 3 Mo; H to 1 Mo", "bonds_to_the_slab_Å": {"C1–Mo(s)": [2.18, 2.21, 2.28], "H2–Mo(s)": [2.06]}, "own_bonds_Å": {"C1–H2": 1.15, "C1–H3": 1.11}, "bader_charge_e": -0.8, "bader_charges_e": {"C1": -0.83, "H2": -0.03, "H3": 0.06}, "work_function_eV": {"clean": 4.45, "with_it": 4.36}, "d_band_centre_of_the_bonded_atoms_when_clean_eV": -0.17, "largest_move_of_a_slab_atom_Å": 0.1, "wavenumbers_cm-1": "229 270 312 461 529 617 1364 2490 2937", "poses_and_their_eV_above_it_on_the_structures_mesh": [["C to 3 Mo; H to 1 Mo", 0.0], ["C to 3 Mo; H to 1 Mo", 0.02], ["C to 4 Mo; H to 1 Mo", 0.2]], "structure_Å": "C1 0.00 0.00 1.19; H2 0.83 -0.59 1.74; H3 -0.79 0.03 1.97; Mo(s) -1.13 -0.61 -0.69; Mo(s) -0.12 1.85 0.04; Mo(s) 1.86 -0.15 0.01"}, "run_times": ["a search for a fragment's poses with the learned potential PET-MAD (69 atoms): 82 s on 16 vCPUs (Intel Xeon).", "relaxations with a learned potential, and not DFT (69 atoms): 16 s on one shared H100.", "rev-vdW-DF2 relaxation of a slab, 6 runs (66 to 69 atoms): 29 to 425 s each on 16 vCPUs (AMD EPYC, Intel Xeon).", "rev-vdW-DF2 single point on a slab, with a search for lower electronic states, 3 runs (66 to 69 atoms): 15 to 661 s each on 16 vCPUs (AMD EPYC, Intel Xeon).", "r²SCAN+rVV10 single point on a slab, with a search for lower electronic states, 2 runs (66 to 69 atoms): 109 to 352 s each on 16 vCPUs (AMD EPYC, Intel Xeon).", "optB88-vdW single point on a slab, with a search for lower electronic states, 2 runs (66 to 69 atoms): 31 to 86 s each on 16 vCPUs (AMD EPYC, Intel Xeon).", "RPBE single point on a slab, with a search for lower electronic states, 2 runs (66 to 69 atoms): 29 to 36 s each on 16 vCPUs (AMD EPYC).", "rev-vdW-DF2 force constants of an adsorbate by finite differences in the DFT code (69 atoms): 230 s on 16 vCPUs (AMD EPYC)."]}